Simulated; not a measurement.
{"formula": "NpHI6", "space_group": "C2/m", "property": "effective masses", "method": {"name": "r²SCAN+rVV10 without spin–orbit coupling or phonons, as the bare bands' conductivity masses, averaged over each edge's carriers at 300 K", "program": "The DFT code and BoltzTraP2 26.3.1", "known_error": "We have no test on magnets or on bands as narrow as its electrons', whose masses depend strongly on the functional, and whose real carriers often hop as small polarons."}, "notes": ["A carrier's mass is the harmonic mean over directions.", "The distance to the next band is the least at one k-point, among the states within 0.1 eV of the edge.", "The masses are averaged over magnetic domains.", "The moments are held in their order, which a real crystal may have lost at 300 K. Another order, even of nearly the same energy, can halve or double a heavy mass.", "In reality an actinide's 5f bands are much changed by spin–orbit coupling and by correlation, which are left out, so the figures for any edge that is made of them are only a rough guide.", "The remaining notes are on the crystal's structure and ground state.", "A partly filled 5f shell has several states in r²SCAN, and a calculation can end in one that is up to 0.1 eV per atom above the lowest, with another gap and another ranking of the magnetic orders.", "The ground state's moments on neptunium are the spins alone, without the orbital moments that spin–orbit coupling brings. The real moments on neptunium, and their order, may be quite different, or they may vanish.", "r²SCAN puts the filled 5f levels of neptunium too high and the empty ones too low, so the real gap may be much wider than r²SCAN's, as it was by 1.5 to 2 eV in our tests of three dioxides.", "r²SCAN+rVV10 can choose the wrong magnetic order, or give one to a crystal that really has none."], "values": {"electron_mass_mₑ": 3.8, "electron_masses_by_direction_mₑ": {"along [101]": 1.8, "along b": 6.0, "along [10−1]": 19}, "electron_density_of_states_mass_mₑ": 6.8, "effective_density_of_conduction_states_at_300_K_per_cm3": 4.4e+20, "distance_to_the_next_conduction_band_of_its_spin_eV": 0.14, "hole_mass_mₑ": 1.1, "hole_masses_by_direction_mₑ": {"at 7° from [101]": 0.66, "along b": 0.82, "at 7° from [10−1]": 9.4}, "hole_density_of_states_mass_mₑ": 1.6, "effective_density_of_valence_states_at_300_K_per_cm3": 5.2e+19, "distance_to_the_next_valence_band_of_its_spin_eV": 0.34}, "structure": {"cell": {"a": 7.414, "b": 12.53, "c": 7.384, "beta": 114.49}, "sites": [["Np", "2a", 0, 0, 0], ["H", "2c", 0, 0, 0.5], ["I", "4i", 0.2338, 0, 0.7438], ["I", "8j", 0.2539, 0.1633, 0.2517]], "relaxed_in": "r²SCAN+rVV10", "starting_structure": "a calculated one from the Alexandria database"}, "ground_state": {"method": "r²SCAN+rVV10", "program": "dft", "energy_above_hull_meV_per_atom": 90, "magnetic_order": "antiferromagnetic"}, "notes_on_the_results": {"notes": ["The magnetic cell is twice as large as the crystal's primitive cell. That folds the bands, so the next band can be the same one, brought from another wavevector."]}, "run_times": {"this_property": ["r²SCAN+rVV10 single point with band energies, 6 runs (16 atoms, 75 k-points, spin-polarised): from 14 min (bands at 56 k-points) to 24 min (bands at 320 k-points) on 16 vCPUs (Intel Xeon), summing to 1.8 h.", "BoltzTraP2, band interpolation and Boltzmann transport (16 atoms, 12 bands, 577 irreducible k-points): 7 s on 4 vCPUs (AMD EPYC).", "Together these used 29 vCPU-hours."]}}